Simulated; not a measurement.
{"formula": "Sr11In3Ga4", "space_group": "Fm-3m", "property": "Bader charges", "method": {"name": "r²SCAN, with Bader's analysis of the density", "program": "our DFT code", "known_error": "In our tests on over 100 crystals, our DFT code's and VASP's mean charges of an element differed by 0.01 e in the median, and by about 0.3 e at most, in perchlorates, where our DFT code's match a calculation with all the electrons."}, "notes": ["Sites are numbered by element in the order of the structure's list, and are given only where an element's atoms differ by 0.05 e or more.", "A Bader charge is not an oxidation state: in a salt it's usually smaller, and in an alloy it also counts how the atoms share the space.", "Our own script averages the atoms' charges, and gives any maximum of the density on a bond between two like atoms of a non-metal or metalloid to those atoms."], "caution": "Some of these results are doubtful; see the notes after them.", "values": {"mean_charges_e": null}, "structure": {"cell": {"a": 17.367}, "sites": [["Sr", "4a", 0, 0, 0], ["Sr", "4b", 0.5, 0.5, 0.5], ["Sr", "32f", 0.3667, 0.3667, 0.3667], ["Sr", "48h", 0, 0.1693, 0.1693], ["In", "24e", 0.2809, 0, 0], ["Ga", "32f", 0.1947, 0.1947, 0.1947]], "relaxed_in": "r²SCAN", "starting_structure": "a calculated one from the Materials Project"}, "ground_state": {"method": "r²SCAN", "program": "our DFT code", "energy_above_hull_meV_per_atom": 5, "magnetic_order": "antiferromagnetic"}, "notes_on_the_results": {"notes": ["A run for this analysis departs from the ground state's: a moment differs by 0.25 μB. So one of the two isn't converged, or they are in different states. For that reason its figures, which follow, don't count as the crystal's values.", "Bader charges, in e, as each element's mean: Sr +1.19, In −2.61 and Ga −1.31.", "Where an element's atoms differ, their charges by site are: Sr1 +0.61, Sr2 +1.21, Sr3 +1.27 and Sr4 +1.18.", "The atoms' regions have mean volumes, in Å³, of: Sr 26.2, In 70.4 and Ga 38.7.", "The remaining notes are on the crystal's structure and ground state.", "DFT often gives a metal weak moments that the real one lacks, so this one's may not be real."]}, "run_times": {"this_property": ["Our DFT code, r²SCAN single point with Bader charges, 2 runs (72 atoms, 32 k-points, spin-polarised): 16 to 20 min each on 16 vCPUs (AMD EPYC)."]}}